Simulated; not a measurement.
{"formula": "Na4Dy3TmSe8", "space_group": "R-3m", "property": "refractive index and optical absorption", "method": {"name": "r²SCAN+rVV10 by independent particles, moved to HSE06's gap, without excitons, local fields, phonons or spin–orbit coupling", "program": "our DFT code", "known_error": "We have no test with 4f electrons held in the core, and in our tests on 54 other crystals with direct gaps over 1.2 eV, it missed the refractive index measured below the gap by 3% on average."}, "notes": ["The 4f electrons of Dy and Tm are held in the core, so every transition from or to them is missing, and the real crystal can absorb light below these onsets.", "The onsets share the error of HSE06's gap. In our tests on six semiconductors with 4f electrons in the core, HSE06's gap was narrower than the measured one, mostly an edge of absorption, by 0.35 eV on average and by up to 0.6.", "The remaining notes are on the crystal's structure and ground state.", "Dy and Tm are calculated as trivalent, with their 4f electrons held in the core, so those moments and levels are left out. Their PAW files are pslibrary's, regenerated with an added f projector that was set by agreement with VASP.", "Tm's empty 4f level may really lie below the conduction band, and narrow the gap.", "The gap in r²SCAN+rVV10 is usually too narrow, unless a real 4f level lies inside it."], "structure": {"cell": {"a": 8.178, "c": 20.588}, "sites": [["Na", "3a", 0, 0, 0], ["Na", "9e", 0.5, 0, 0], ["Dy", "9d", 0.5, 0, 0.5], ["Tm", "3b", 0, 0, 0.5], ["Se", "6c", 0, 0, 0.2444], ["Se", "18h", 0.1652, 0.8348, 0.5772]], "relaxed_in": "r²SCAN+rVV10", "starting_structure": "a calculated one from the Alexandria database"}, "values": {"refractive_index_at_long_wavelengths": 2.37, "electronic_permittivity": 5.62, "refractive_index_at_589_nm": 2.53, "refractive_index_at_589_nm_by_polarisation": {"across c": 2.58, "along c": 2.4}, "birefringence_at_long_wavelengths": 0.133, "birefringence_at_589_nm": 0.181, "abbe_number": null, "onset_of_direct_absorption_at_1_per_μm_eV": 3.58, "onset_above_band_gap_eV": 0.96, "onset_of_direct_absorption_at_10_per_μm_eV": 3.66, "direct_absorption_at_589_nm_per_μm": 0, "efficiency_of_an_ideal_solar_cell_0.5_μm_thick_by_direct_absorption_percent": 0.9}, "ground_state": {"method": "r²SCAN+rVV10", "program": "our DFT code", "energy_above_hull_meV_per_atom": 1, "magnetic_order_without_4f_moments": "none"}, "notes_on_the_results": {"notes": ["Every transition is moved up by 0.44 eV, which makes the least direct gap 2.62 eV, as in HSE06. That is also its band gap. The calculated cell is nearly 4 copies of a smaller one, whose bands it folds together, so the least direct gap here may be an indirect gap of that smaller cell.", "The transition across r²SCAN+rVV10's least direct gap, at Γ in this cell's folded zone, is forbidden or nearly so: its Kane energy 2|p|²/m is under 0.01 eV. The first transition at that point whose mean Kane energy is 1 eV or more lies 0.98 eV higher.", "Direct absorption that is under 1 per μm, but can still matter in a thick piece, begins at the least direct gap of 2.62 eV.", "The polarisations' onsets lie close together: their spread, from where one reaches 1 per μm to where all do, is 0.06 eV.", "Up to 10 eV, the mean ε₂, smoothed by 0.1 eV, has peaks of 12 at 4.1 eV and 10 at 6.7 eV.", "The mean index rises by 0.1362 from 656 to 486 nm, for an Abbe number of 11.2, which doesn't count, since the crystal absorbs at or near those wavelengths.", "Sunlight (AM1.5G) offers 4.9 mA/cm² above the band gap of 2.62 eV, of which a film 500 nm thick on a mirror, with no reflection at its front, absorbs 0.5. With only the radiative loss of a perfect absorber with that gap, a film's efficiency would be 0.9%."]}, "run_times": {"this_property": ["Our DFT code, HSE06 single point with band energies (16 atoms, 3×3×3 k-mesh, bands at 2 k-points): 1.9 min on 16 vCPUs (Intel Xeon).", "Our DFT code, r²SCAN+rVV10 single point with independent-particle optics (16 atoms, 50 k-points, 197 bands, k·p interpolation between the k-points): 4.2 min on 4 vCPUs (Intel Xeon).", "Our DFT code, r²SCAN+rVV10 single point with independent-particle optics (16 atoms, 50 k-points, 1 k-point for the optics, 48 empty bands): 80 s on 4 vCPUs (Intel Xeon).", "Together these used 52 vCPU-minutes."]}}